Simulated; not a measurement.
{"formula": "MoFe3Pt12", "space_group": "P4/mmm", "property": "magnetic ground state among collinear orders", "method": {"name": "r²SCAN", "program": "dft", "known_error": "On metals of V to Ni other than oxides and halides in our tests, it told rightly whether a magnet has a net moment or is an antiferromagnet in 82 of 96, made strong magnets' net moments 14% too large on average, and gave moments to 13 of 22 that have no magnetic order. Its competing phases and elements may have used any of our builds. Put on one zero, their energies agreed within 0.13 meV per atom in nine of ten, but about one magnetic run in fifty ended in another state."}, "notes": ["The moments are spins alone, and a site's is that within a sphere whose radius is about 0.4 of its atom's shortest bond.", "A label such as Fe1 counts that element's sites, in the structure's order.", "The values with spin–orbit coupling rest on a further run, with no atom moved and the spins started along c. All the others leave it out.", "The polarisation is averaged over about 0.1 eV.", "Moments that are too large can reverse the polarisation's sign, as they do in iron.", "r²SCAN puts the magnetic metals Cr, Fe and Co too low in energy beside many of their compounds, so one that has been made can seem unstable, most of all where that element is among its competing phases.", "In our tests r²SCAN made most magnetic metals' net moments too large, a few by over half. A weak moment can be several times too large, and even a large one may not be real."], "caution": "Some of these results are doubtful; see the notes after them.", "structure": {"cell": {"a": 3.896, "c": 15.618}, "sites": [["Mo", "1a", 0, 0, 0], ["Fe", "1b", 0, 0, 0.5], ["Fe", "2g", 0, 0, 0.2562], ["Pt", "1c", 0.5, 0.5, 0], ["Pt", "1d", 0.5, 0.5, 0.5], ["Pt", "2h", 0.5, 0.5, 0.2508], ["Pt", "4i", 0, 0.5, 0.125], ["Pt", "4i", 0, 0.5, 0.3758]], "relaxed_in": "r²SCAN", "starting_structure": "a calculated one from the Alexandria database"}, "values": {"magnetic_order": "ferrimagnetic", "kind_of_order_is_decided_in_this_method": false, "net_moment_μB_per_formula_unit": 0.78, "magnetisation_T": 0.038, "site_moments_μB": {"Mo": 0.67, "Fe1": [3.6, -3.6], "Fe2": [3.58, -3.58], "Pt4": [0.01, -0.01], "Pt5": [0.02, -0.02, 0.0]}, "spin_polarisation_at_fermi_level_percent": 12, "with_spin_orbit": {"sizes_of_spin_moments_μB": {"Mo": 0.61, "Fe": 3.58}, "net_spin_moment_μB_per_formula_unit": 0.67}, "without_it_on_the_same_k_points": {"sizes_of_spin_moments_μB": {"Mo": 0.64, "Fe": 3.59}, "net_spin_moment_μB_per_formula_unit": 0.7}, "list_of_orders": [{"order": "spins opposed in all of the Fe1–Fe2 pairs at 3.82 Å, half of the Fe1–Fe1 pairs at 3.90 Å and all of the Fe2–Fe2 pairs at 7.96 Å", "energy_meV_per_magnetic_atom": -45}, {"order": "spins opposed in none of the Fe1–Fe2 pairs at 3.82 Å, half of the Fe1–Fe1 pairs at 3.90 Å and all of the Fe2–Fe2 pairs at 7.96 Å", "energy_meV_per_magnetic_atom": -40}, {"order": "spins opposed in all of the Fe1–Fe2 pairs at 3.82 Å, none of the Fe1–Fe1 pairs at 3.90 Å and none of the Fe2–Fe2 pairs at 7.96 Å", "energy_meV_per_magnetic_atom": -40}, {"order": "the ground state's order (spins opposed in all of the Fe1–Fe2 pairs at 3.82 Å, half of the Fe1–Fe1 pairs at 3.90 Å and none of the Fe2–Fe2 pairs at 7.96 Å)", "energy_meV_per_magnetic_atom": -37}, {"order": "parallel spins", "energy_meV_per_magnetic_atom": 0}]}, "ground_state": {"method": "r²SCAN", "program": "dft", "energy_above_hull_meV_per_atom": 16}, "notes_on_the_results": {"notes": ["By their coarse meshes of k-points, the list's energies can be several meV off.", "The magnetic order is undecided, since the lowest states are too close to rank with confidence. One of them has a net moment of 5.7 μB per formula unit, and the values are for another. Spins are opposed in all of the Fe1–Fe2 pairs at 3.81 Å and in half of the Fe1–Fe1 pairs at 3.90 Å.", "This is the lowest state found from 15 collinear starts. The list's distances and energies, per Fe, are from rougher runs with fewer k-points, on the structure relaxed from parallel spins. With the two compared states relaxed and with the full k-points, this state lies 54 meV per Fe below parallel spins. The order that is lowest in the list ends 5.8 meV per Fe above this one. The list leaves out further states, from −36 up."]}}